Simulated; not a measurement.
{"formula": "Ta4Mn2Si5", "space_group": "Ibam", "property": "electric field gradients and quadrupole couplings", "method": {"name": "r²SCAN", "program": "dft", "known_error": "In our tests on 74 crystals, none a known magnet or with a U, 83 quadrupole couplings lay typically 10% from the measured ones, but small ones can be far off, and in four salts with nearly degenerate d orbitals Fe's Mössbauer splittings were mostly 1.6 to 3 times too large."}, "notes": ["The gradients are for atoms at rest. Vzz is the tensor's principal value of largest size. A coupling is the size of eQVzz/h, for the isotope's tabulated quadrupole moment Q (Stone, IAEA, INDC(NDS)-0833, 2021). A site's number counts its element's sites in the structure's order.", "Spin–orbit coupling is left out, which can move the gradients at and beside Ta. In our tests it moved some heavy elements' by next to nothing, and Bi's in Bi₂Se₃ by over half.", "The gradients are those of the magnetic state, whose order, uneven filling of the orbitals or slight distortion can give a site a gradient or an asymmetry that the structure's symmetry forbids. Where it makes a site's atoms differ, the largest is given. An NQR line leaves out the hyperfine field of that order, which would split it.", "The remaining notes are on the crystal's structure and ground state.", "r²SCAN can give a metal moments that are too large, or that the real one lacks, and can choose the wrong order."], "caution": "Some of these results are doubtful; see the notes after them.", "values": {"sites": {"Ta1": {"Vzz_1e21_V_per_m2": -10.9, "asymmetry": 0.16, "isotope": "181Ta", "quadrupole_coupling_size_MHz": 838, "highest_NQR_line_MHz": 179}, "Ta2": {"Vzz_1e21_V_per_m2": -17.0, "asymmetry": 0.4, "isotope": "181Ta", "quadrupole_coupling_size_MHz": 1299, "highest_NQR_line_MHz": 274}, "Mn": {"Vzz_1e21_V_per_m2": -5.22, "asymmetry": 0.72, "Vzz_axis": "along c (towards a neighbouring Mn)", "isotope": "55Mn", "quadrupole_coupling_size_MHz": 41.7, "highest_NQR_line_MHz": 11.6}, "Si1": {"Vzz_1e21_V_per_m2": -3.94, "asymmetry": 0.68}, "Si2": {"Vzz_1e21_V_per_m2": -4.19, "asymmetry": 0.61}, "Si3": {"Vzz_1e21_V_per_m2": -3.92, "asymmetry": 0.96}}}, "structure": {"cell": {"a": 7.887, "b": 16.078, "c": 4.955}, "sites": [["Ta", "8j", 0.1113, 0.1415, 0], ["Ta", "8j", 0.2443, 0.4366, 0], ["Mn", "8g", 0, 0.3055, 0.25], ["Si", "4a", 0, 0, 0.25], ["Si", "8j", 0.0816, 0.5707, 0], ["Si", "8j", 0.2051, 0.7818, 0]], "relaxed_in": "r²SCAN", "starting_structure": "a calculated one from the Alexandria database"}, "ground_state": {"method": "r²SCAN", "program": "dft", "energy_above_hull_meV_per_atom": 44, "magnetic_order": "antiferromagnetic"}, "notes_on_the_results": {"notes": ["By Löwdin's projections, Mn's d orbitals hold 5.90 electrons, and dxy + dx²−y² − (dxz + dyz)/2 − dz² is −0.13, with z along the axis of Vzz. These counts move charge from anions to cations, so they compare only between sites with like neighbours, and to about 0.03 electron. A positive imbalance makes Vzz more positive, but uneven p orbitals, which aren't counted, often outweigh it.", "At Ta1, Ta2, Si1, Si2 and Si3, a coarser mesh of k-points may change the gradient by up to a quarter, or by 0.04 × 10²¹ V/m² where it is small.", "Where the asymmetry is near 1, Vzz's sign and axis say little."]}, "run_times": {"this_property": ["r²SCAN single point with electric field gradients, 2 runs (22 atoms, spin-polarised): 1.9 min (648 k-points) and 2.4 min (320 k-points) on 16 vCPUs.", "r²SCAN single point (22 atoms, 320 k-points, spin-polarised): 2.3 min on 16 vCPUs (Intel Xeon).", "Together these used 1.8 vCPU-hours."]}}